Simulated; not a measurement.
{"formula": "Sb2O3", "space_group": "Pccn", "property": "elastic stiffness", "method": {"name": "r²SCAN, from the stresses under strains of about 1% with the atoms relaxed, at 0 K", "program": "dft", "known_error": "In our tests of r²SCAN on semiconductors and insulators without moments, the bulk modulus was typically 6% from the measured one (167 crystals), and the shear modulus 4%, mostly too high (57)."}, "notes": ["The constants are the independent ones, in Voigt's notation, with x along a and y in the plane of a and b.", "The first three moduli are a polycrystal's, as Hill's means of Reuss's and Voigt's bounds, and they give the sound speeds and the Debye temperature. The hydrostatic bulk modulus is a single crystal's, in the limit of zero pressure. The minimum conductivity is Cahill's estimate of what vibrations alone would carry in the same solid fully disordered, at high temperature, and isn't the crystal's.", "An elastically stable crystal can still have unstable vibrations.", "The values leave out spin–orbit coupling.", "The remaining notes are on the crystal's structure and ground state.", "The gap in r²SCAN is typically 20 to 30% too narrow, by our tests."], "structure": {"cell": {"a": 5.029, "b": 12.519, "c": 5.438}, "sites": [["Sb", "8e", 0.0465, 0.1274, 0.1786], ["O", "4c", 0.25, 0.25, 0.0247], ["O", "8e", 0.152, 0.0592, 0.8567]], "relaxed_in": "r²SCAN", "starting_structure": "a measured one from the Crystallography Open Database"}, "values": {"bulk_modulus_GPa": 24.0, "shear_modulus_GPa": 24.6, "young_modulus_GPa": 54.9, "poisson_ratio": 0.12, "elastically_stable": true, "elastic_constants_GPa": {"C11": 30.4, "C12": 2.3, "C13": 14.8, "C22": 91.4, "C23": -7.5, "C33": 96.7, "C44": 27.2, "C55": 17.4, "C66": 21.1}, "density_g_per_cm3": 5.66, "hydrostatic_bulk_modulus_GPa": 21.6, "bulk_modulus_bounds_GPa": [21.6, 26.4], "shear_modulus_bounds_GPa": [22.1, 27.1], "universal_anisotropy_index": 1.4, "bulk_over_shear_modulus": 0.98, "young_moduli_along_x_y_z_GPa": [28.0, 90.4, 88.7], "linear_compressibilities_along_x_y_z_per_TPa": [28.8, 10.8, 6.77], "longitudinal_sound_speed_km_per_s": 3.17, "transverse_sound_speed_km_per_s": 2.08, "mean_sound_speed_km_per_s": 2.28, "debye_temperature_K": 264, "minimum_lattice_thermal_conductivity_W_per_m_K": 0.61}, "measured": ["The measured bulk modulus is 27 ± 2 GPa, from a fitted equation of state (Sans et al., 2021).", "A bulk modulus that is fitted to volumes under pressure depends on how fast the fit lets it rise with pressure, and can be off by several per cent. At room temperature it also tends to lie below its value at 0 K.", "Measured: bulk modulus 40 GPa (orthorhombic beta (valentinite), powder, 300 K, synchrotron XRD in diamond anvil cell).", "Measured: density 5.67 g/cm³ (valentinite, listed as specific gravity).", "Measured: density 5.7 g/cm³ (valentinite).", "Measured: density 5.67 g/cm³ (valentinite)."], "ground_state": {"method": "r²SCAN", "program": "dft", "energy_above_hull_meV_per_atom": 0, "magnetic_order": "none"}, "run_times": {"this_property": ["r²SCAN relaxation in a fixed cell for the elastic constants, 7 runs (20 atoms, 60 k-points): from 8 s (1 step) to 29 s (8 steps) on 16 vCPUs (AMD EPYC), summing to 2.5 min."]}}